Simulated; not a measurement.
{"formula": "Y8NSe3S4", "space_group": "R-3m", "property": "electric field gradients and quadrupole couplings", "method": {"name": "r²SCAN", "program": "dft", "known_error": "In our tests on 74 crystals, 83 quadrupole couplings of various elements lay typically 10% from the measured ones, and within 25% four times in five, though small ones can be far off."}, "notes": ["The gradients are for atoms at rest. Vzz is the tensor's principal value of largest size. A coupling is the size of eQVzz/h, for the isotope's tabulated quadrupole moment Q (Stone, IAEA, INDC(NDS)-0833, 2021). A site's number counts its element's sites in the structure's order.", "At Y1, Y2, Se, S1 and S2, a coarser mesh of k-points may change the gradient by up to a quarter, or by 0.04 × 10²¹ V/m² where it is small."], "caution": "Some of these results are doubtful; see the notes after them.", "values": {"sites": {"Y1": {"Vzz_1e21_V_per_m2": -0.78, "asymmetry": 0.0}, "Y2": {"Vzz_1e21_V_per_m2": -0.45, "asymmetry": 0.55}, "N": {"Vzz_1e21_V_per_m2": -0.17, "asymmetry": 0.0, "Vzz_axis": "along c", "isotope": "14N", "quadrupole_coupling_size_MHz": 0.085, "highest_NQR_line_MHz": 0.064}, "Se": {"Vzz_1e21_V_per_m2": -3.09, "asymmetry": 0.81}, "S1": {"Vzz_1e21_V_per_m2": -1.03, "asymmetry": 0.0, "isotope": "33S", "quadrupole_coupling_size_MHz": 1.73, "highest_NQR_line_MHz": 0.866}, "S2": {"Vzz_1e21_V_per_m2": 0.9, "asymmetry": 0.29, "isotope": "33S", "quadrupole_coupling_size_MHz": 1.51, "highest_NQR_line_MHz": 0.768}}}, "structure": {"cell": {"a": 7.895, "c": 19.089}, "sites": [["Y", "6c", 0, 0, 0.2428], ["Y", "18h", 0.1475, 0.8525, 0.0792], ["N", "3a", 0, 0, 0], ["Se", "9e", 0.5, 0, 0], ["S", "3b", 0, 0, 0.5], ["S", "9d", 0.5, 0, 0.5]], "relaxed_in": "r²SCAN", "starting_structure": "a calculated one from the Alexandria database"}, "ground_state": {"method": "r²SCAN", "program": "dft", "energy_above_hull_meV_per_atom": 58, "magnetic_order": "none"}, "notes_on_the_results": {"notes": ["At N, a coarser mesh of k-points changes the gradient by 13%.", "By Löwdin's projections, N's p orbital along the axis of Vzz holds 1.41 electrons, and the two across it 1.41 each on average. These counts move charge from anions to cations, so they compare only between sites with like neighbours, and to about 0.03 electron. In our tests an imbalance of under 0.2 electron followed the gradient poorly.", "Where the asymmetry is near 1, Vzz's sign and axis say little."]}, "run_times": {"this_property": ["r²SCAN single point with electric field gradients, 2 runs (16 atoms): 9 s (8×8×8 k-mesh) and 10 s (7×7×7 k-mesh) on 16 vCPUs (AMD EPYC).", "r²SCAN single point (16 atoms, 9×9×9 k-mesh): 26 s on 16 vCPUs (Intel Xeon).", "Together these used 12 vCPU-minutes."]}}